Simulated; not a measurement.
{"formula": "Sr3Ca2Pd2", "space_group": "C2/m", "property": "Bader charges", "method": {"name": "r²SCAN, with Bader's analysis of the density", "program": "our DFT code", "known_error": "In our tests on over 100 crystals, our DFT code's and VASP's mean charges of an element differed by 0.01 e in the median, and by about 0.3 e at most, in perchlorates, where our DFT code's match a calculation with all the electrons."}, "notes": ["Sites are numbered by element in the order of the structure's list, and are given only where an element's atoms differ by 0.05 e or more.", "A Bader charge is not an oxidation state: in a salt it's usually smaller, and in an alloy it also counts how the atoms share the space.", "Our own script averages the atoms' charges, and gives any maximum of the density on a bond between two like atoms of a non-metal or metalloid to those atoms.", "Electrons between the atoms, as in an electride, count as an atom's unless the density has a maximum there."], "values": {"mean_charges_e": {"Sr": 1.04, "Ca": 0.92, "Pd": -2.48}, "charges_of_unlike_sites_e": {"Sr1": 1.07, "Sr2": 1.02}, "mean_basin_volumes_Å3": {"Sr": 28.1, "Ca": 26.0, "Pd": 52.4}}, "structure": {"cell": {"a": 13.784, "b": 4.155, "c": 9.031, "beta": 111.23}, "sites": [["Sr", "2a", 0, 0, 0], ["Sr", "4i", 0.1245, 0, 0.4323], ["Ca", "4i", 0.3186, 0, 0.172], ["Pd", "4i", 0.3181, 0, 0.7929]], "relaxed_in": "r²SCAN", "starting_structure": "a calculated one from the Alexandria database"}, "ground_state": {"method": "r²SCAN", "program": "our DFT code", "energy_above_hull_meV_per_atom": 29, "magnetic_order": "none"}, "run_times": {"this_property": ["Our DFT code, r²SCAN single point with Bader charges (7 atoms, 441 k-points): 11 s on 16 vCPUs (AMD EPYC)."]}}